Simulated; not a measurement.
{"formula": "HfCoSb", "space_group": "F-43m", "property": "the elastic constants, and the bulk, shear and Young's moduli", "method": {"name": "small strains, starting from the crystal as relaxed in revPBE+D3", "program": "our DFT code", "run_in": "revPBE+D3", "as_run": ["Our DFT code strained the relaxed crystal, in revPBE+D3."], "in_general": "The cell is strained slightly along each independent direction, its atoms are relaxed, and the elastic constants are read from the stresses, in the ground state's own method and magnetic order. The moduli are Hill's means for a dense polycrystal at 0 K. They say how a perfect crystal gives at first, and nothing of when it yields or breaks. Our DFT code, VASP or ABINIT gives the forces and stresses, and our own scripts fit the constants to them. Outside our DFT code they also relax the atoms, and they correct VASP's stress for its cutoff."}, "notes": ["Our DFT code strained the relaxed crystal, in revPBE+D3."], "values": {"bulk_modulus_in_GPa": 156, "shear_modulus_in_GPa": 93, "Young's_modulus_in_GPa": 234}, "structure": {"cell": {"a": 5.984}, "sites": [["Hf", "4a", 0, 0, 0], ["Co", "4c", 0.25, 0.25, 0.25], ["Sb", "4b", 0.5, 0.5, 0.5]], "relaxed_in": "revPBE+D3", "starting_structure": "a calculated one from the Open Quantum Materials Database"}, "notes_on_the_results": {"notes": ["Elastic constants in GPa (atoms relaxed under strains of about 1%): C₁₁ = 306, C₁₂ = 81.4, C₄₄ = 82.6.", "A polycrystal, by Hill's mean: bulk modulus 156 GPa, shear modulus 93.4 GPa, Young's modulus 234 GPa, Poisson's ratio 0.25."]}, "run_times": {"this_calculation": ["Our DFT code, revPBE+D3 relaxation in a fixed cell for the elastic constants, 2 runs (3 atoms, 7×7×7 k-mesh, 4 steps): 7 s each on 4 vCPUs (AMD EPYC)."]}}